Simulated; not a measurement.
{"formula": "BaPd2Sb2", "space_group": "I4/mmm", "property": "electric field gradients and quadrupole couplings", "method": {"name": "r²SCAN+rVV10", "program": "our DFT code", "known_error": "In our tests on 74 crystals, 83 quadrupole couplings of various elements lay typically 10% from the measured ones, and within 25% four times in five, though small ones can be far off."}, "notes": ["The gradients are for atoms at rest. Vzz is the tensor's principal value of largest size. A coupling is the size of eQVzz/h, for the isotope's tabulated quadrupole moment Q (Stone, IAEA, INDC(NDS)-0833, 2021).", "Spin–orbit coupling is left out, which can move the gradients at and beside Sb. In our tests it moved some heavy elements' by next to nothing, and Bi's in Bi₂Se₃ by over half.", "The gradient at Pd is what is left of large parts that cancel. In our repeats of gradients over 0.3 × 10²¹ V/m² that passed our other checks, our DFT code's and VASP's sizes differed by over a quarter at 3 of 36 sites of Pd and 12 of 55 of Pt."], "caution": "Some of these results are doubtful; see the notes after them.", "structure": {"cell": {"a": 4.715, "c": 11.056}, "sites": [["Ba", "2a", 0, 0, 0], ["Pd", "4d", 0, 0.5, 0.25], ["Sb", "4e", 0, 0, 0.3653]], "relaxed_in": "r²SCAN+rVV10", "starting_structure": "a calculated one from the Materials Project"}, "values": {"sites": {"Ba": {"Vzz_1e21_V_per_m2": -2.03, "asymmetry": 0.0, "isotope": "137Ba", "quadrupole_coupling_size_MHz": 11.6, "highest_NQR_line_MHz": 5.8}, "Pd": {"Vzz_1e21_V_per_m2": 1.13, "asymmetry": 0.0, "isotope": "105Pd", "quadrupole_coupling_size_MHz": 18.1, "highest_NQR_line_MHz": 5.43}, "Sb": {"Vzz_1e21_V_per_m2": 21.5, "asymmetry": 0.0, "Vzz_axis": "along c (towards a neighbouring Sb)", "isotope": "121Sb", "quadrupole_coupling_size_MHz": 283, "highest_NQR_line_MHz": 84.9}}}, "ground_state": {"method": "r²SCAN+rVV10", "program": "our DFT code", "energy_above_hull_meV_per_atom": 12, "magnetic_order": "none"}, "notes_on_the_results": {"notes": ["By Löwdin's projections, Sb's p orbital along the axis of Vzz holds 1.00 electrons, and the two across it 1.23 each on average. These counts move charge from anions to cations, so they compare only between sites with like neighbours, and to about 0.03 electron. In our tests such counts followed large changes of a gradient, but not always those of about 10%.", "At Ba and Pd, a coarser mesh of k-points may change the gradient by up to a quarter, or by 0.04 × 10²¹ V/m² where it is small.", "The remaining notes are on the crystal's structure and ground state.", "The crystal lies 12 meV per atom above another structure of this formula, one from the Materials Project in space group P4/nmm."]}, "run_times": {"this_property": ["Our DFT code, r²SCAN+rVV10 single point with electric field gradients (5 atoms, 3,200 k-points): 8 s on 16 vCPUs (AMD EPYC).", "Our DFT code, r²SCAN+rVV10 single point with electric field gradients (5 atoms, 1,600 k-points): 12 s on 4 vCPUs (AMD EPYC).", "Our DFT code, r²SCAN+rVV10 single point (5 atoms, 864 k-points): 11 s on 4 vCPUs (AMD EPYC).", "Together these used 3.7 vCPU-minutes."]}}